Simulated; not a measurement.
{"formula": "NiMn3Cm4O12", "space_group": "P-1", "property": "magnetic ground state among collinear orders", "method": {"name": "r²SCAN+U (U = 2.4 eV on Ni and 1.7 eV on Mn)", "program": "dft", "known_error": "On oxides and halides with a U in our tests, it told rightly whether a magnet has a net moment or is an antiferromagnet in 158 of 184, missed measured ordered moments by 0.3 μB on average, and gave an order to 10 of 11 that really have none."}, "notes": ["The moments are spins alone, and a site's is that within a sphere whose radius is about 0.4 of its atom's shortest bond.", "A label such as Mn1 counts that element's sites, in the structure's order.", "The values with spin–orbit coupling rest on a further run, with no atom moved and the spins started along c. All the others leave it out.", "Nearly all the compounds of Cm from which the hull is built are copies of like elements' compounds, so a missing competing phase is likelier than usual.", "In our tests on oxides, the gap in r²SCAN with a U missed measured ones by 0.5 eV on average, and was about as often too wide as too narrow."], "caution": "Some of these results are doubtful; see the notes after them.", "values": {"magnetic_order": "ferrimagnetic", "kind_of_order_is_decided_in_this_method": false, "net_moment_μB_per_formula_unit": 15.0, "magnetisation_T": 0.75, "site_moments_μB": {"Ni": -1.65, "Mn1": -3.33, "Mn2": -2.8, "Mn3": -3.34, "Cm1": 6.38, "Cm2": 6.38}, "with_spin_orbit": {"sizes_of_spin_moments_μB": {"Ni": 1.65, "Mn": {"from": 2.79, "to": 3.34}, "Cm": 6.2}, "net_spin_moment_μB_per_formula_unit": 14.34}, "without_it_on_the_same_k_points": {"sizes_of_spin_moments_μB": {"Ni": 1.65, "Mn": {"from": 2.8, "to": 3.34}, "Cm": 6.38}, "net_spin_moment_μB_per_formula_unit": 15.0}, "list_of_orders": [{"order": "the ground state's order (spins opposed in all of the Cm1–Ni pairs at 3.12 Å, all of the Cm1–Mn1 pairs at 3.14 Å, all of the Cm2–Mn2 pairs at 3.15 Å, none of the Mn1–Ni pairs at 3.86 Å, none of the Mn2–Mn3 pairs at 3.86 Å and none of the Mn2–Ni pairs at 3.86 Å)", "energy_meV_per_magnetic_atom": -16.2}, {"order": "spins opposed in all of the Cm1–Ni pairs at 3.12 Å, all of the Cm1–Mn1 pairs at 3.14 Å, half of the Cm2–Mn2 pairs at 3.15 Å, none of the Mn1–Ni pairs at 3.86 Å, none of the Mn2–Mn3 pairs at 3.86 Å and none of the Mn2–Ni pairs at 3.86 Å", "energy_meV_per_magnetic_atom": -15.5}, {"order": "spins opposed in half of the Cm1–Ni pairs at 3.12 Å, half of the Cm1–Mn1 pairs at 3.14 Å, all of the Cm2–Mn2 pairs at 3.15 Å, none of the Mn1–Ni pairs at 3.86 Å, none of the Mn2–Mn3 pairs at 3.86 Å and none of the Mn2–Ni pairs at 3.86 Å", "energy_meV_per_magnetic_atom": -15.1}, {"order": "Mn opposed to Ni and Cm (spins opposed in none of the Cm1–Ni pairs at 3.12 Å, all of the Cm1–Mn1 pairs at 3.14 Å, all of the Cm2–Mn2 pairs at 3.15 Å, all of the Mn1–Ni pairs at 3.86 Å, none of the Mn2–Mn3 pairs at 3.86 Å and all of the Mn2–Ni pairs at 3.86 Å)", "energy_meV_per_magnetic_atom": -0.1}, {"order": "parallel spins", "energy_meV_per_magnetic_atom": 0}, {"order": "Mn and Cm opposed to Ni (spins opposed in all of the Cm1–Ni pairs at 3.12 Å, none of the Cm1–Mn1 pairs at 3.14 Å, none of the Cm2–Mn2 pairs at 3.15 Å, all of the Mn1–Ni pairs at 3.86 Å, none of the Mn2–Mn3 pairs at 3.86 Å and all of the Mn2–Ni pairs at 3.86 Å)", "energy_meV_per_magnetic_atom": 15.9}, {"order": "spins opposed in all of the Cm1–Ni pairs at 3.12 Å, none of the Cm1–Mn1 pairs at 3.14 Å, all of the Cm2–Mn2 pairs at 3.15 Å, all of the Mn1–Ni pairs at 3.86 Å, all of the Mn2–Mn3 pairs at 3.86 Å and all of the Mn2–Ni pairs at 3.86 Å", "energy_meV_per_magnetic_atom": 41}]}, "structure": {"cell": {"a": 5.37, "b": 5.629, "c": 7.692, "alpha": 89.78, "beta": 89.66, "gamma": 89.27}, "sites": [["Ni", "1a", 0, 0, 0], ["Mn", "1b", 0, 0, 0.5], ["Mn", "1e", 0.5, 0.5, 0], ["Mn", "1h", 0.5, 0.5, 0.5], ["Cm", "2i", 0.0157, 0.5645, 0.753], ["Cm", "2i", 0.487, 0.0598, 0.7515], ["O", "2i", 0.0875, 0.0209, 0.2562], ["O", "2i", 0.214, 0.3052, 0.9547], ["O", "2i", 0.2154, 0.3119, 0.548], ["O", "2i", 0.2947, 0.8041, 0.5463], ["O", "2i", 0.3075, 0.7846, 0.9507], ["O", "2i", 0.407, 0.525, 0.2406]], "relaxed_in": "r²SCAN+U (U = 2.4 eV on Ni and 1.7 eV on Mn)", "starting_structure": "a guess, made by putting other elements into another crystal's structure, with its cell estimated from like compounds, by learned potentials and a fit to DFT's volumes"}, "ground_state": {"method": "r²SCAN+U", "program": "dft", "energy_above_hull_meV_per_atom": 4}, "notes_on_the_results": {"notes": ["By their coarse meshes of k-points, the list's energies can be several meV off.", "The magnetic order is undecided, since the lowest states are too close to rank with confidence. One of them has a net moment of 1.0 μB per formula unit, and the values are for another. Spins are opposed in all of the Cm1–Ni pairs at 3.11 Å and in all of the Cm1–Mn1 pairs at 3.12 Å. The pairs that O bridges at over 140° are Mn–O–Mn at 3.85 to 3.91 Å (149 to 150°), all parallel; Mn–O–Ni at 3.85 to 3.91 Å (150 to 152°), all parallel; and Cm–O–Cm at 5.11 to 5.17 Å (157 to 159°), all parallel.", "This is the lowest state found from 57 collinear starts. The list's distances and energies, per Ni or Mn or Cm atom, are from rougher runs with fewer k-points, on the structure relaxed from parallel spins. With the two compared states relaxed and with the full k-points, this state lies 17.3 meV per Ni or Mn or Cm atom below parallel spins. The list leaves out further states, from −14.3 up.", "The electrons with a U may settle in several states, and this is the lowest that a search found in this cell."]}}